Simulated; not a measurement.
{"material": "amorphous La₀.₉Zr₀.₁O₁.₅₅ on GaAs", "family": "amorphous insulators on silicon, germanium and other cubic channels", "design": {"channel": "GaAs", "host": "La", "guest": "Zr", "share": 0.1, "nitrogen": 0}, "what": "one cell of amorphous La₀.₉Zr₀.₁O₁.₅₅", "formula": "La32Zr4O56", "method": "Quenched from the melt with the learned potential PET-MAD, which also gave the vibrations, and relaxed with its cell in r²SCAN (our DFT code). The gap with vibrations is from one snapshot, so its difference from the gap at rest is noisy. A gap is at Γ. It passes over one filled level for every 20 anions, and up to as many empty ones that are spread over fewer than ten atoms. The optical permittivity is from r²SCAN in VASP.", "check_against_measurements": {"summary": "This method failed its check, against internal photoemission from one group on 12 channels and photoemission from seven groups on silicon. Between channels, a change in the insulator's conduction edge over the channel's valence edge was 0.68 eV off (root mean square), where 0.5 was allowed and predicting no change gives 0.70. A change of insulator was 0.69 eV off for electrons, against 0.64, and 0.87 for holes, against 0.92. Without silica, both were about twice as far off as predicting no change. Against internal photoemission, the conduction edges of insulators other than silica lay 0.5 eV too low on silicon, on average, and 0.5 eV too high on germanium. Barriers for holes were 0.7 eV too high on average, and Al₂O₃'s and HfO₂'s on silicon 0.9 to 2.3 eV too high. Nine of the alloy channels weren't compared, SiGe among them. The channel's gap, which the barrier for electrons subtracts, is unchecked, as are the density, the permittivity and the bonds.", "properties": {}}, "caveats": ["By our own rule, a cell is partly crystallised if its cations' strongest Bragg peak is over half a perfect crystal's. Glassy ones have 0.15 to 0.4 of it, and some lie between.", "The hybrid's gaps of these glasses can miss those of real films by about 2 eV either way. Silica's is 9.9 eV against a measured 8.9 (Afanas'ev and Stesmans, 2000)."], "quench_ps": 13.8, "partly_crystallised": true, "density_g_cm3": 6.231, "optical_permittivity_zz": 4.333, "gap_ev": {"r2scan": 3.941, "hse06": 4.937, "dielectric_dependent_pbe0": 5.512, "dielectric_dependent_pbe0_with_vibrations": 5.171}, "cations": {"La": {"anions_around": 6.844, "median_bond_angstrom": 2.481}, "Zr": {"anions_around": 5.25, "median_bond_angstrom": 2.075}}, "largest_force_left_ev_angstrom": 0.025, "structure_from_learned_potential": {"lattice_angstrom": [[11.449, 0.0, 0.0], [0.0, 11.449, 0.0], [0.0, 0.0, 11.449]], "sites_fractional": [["La", 0.2038, 0.6957, 0.9896], ["O", 0.4032, 0.7262, 0.0618], ["O", 0.0528, 0.4785, 0.3591], ["La", 0.4499, 0.3591, 0.9318], ["La", 0.6196, 0.1059, 0.9231], ["O", 0.1219, 0.6127, 0.5812], ["La", 0.0669, 0.1477, 0.6351], ["O", 0.5537, 0.5374, 0.408], ["O", 0.2026, 0.9132, 0.0321], ["O", 0.5692, 0.3035, 0.1953], ["O", 0.6548, 0.9573, 0.7593], ["La", 0.139, 0.7675, 0.7017], ["O", 0.457, 0.014, 0.5573], ["O", 0.8845, 0.0212, 0.6036], ["La", 0.7237, 0.4288, 0.0908], ["La", 0.536, 0.9429, 0.3677], ["O", 0.7787, 0.1718, 0.7841], ["La", 0.236, 0.4046, 0.4123], ["La", 0.7023, 0.8004, 0.0931], ["O", 0.8041, 0.4401, 0.3582], ["O", 0.0694, 0.6099, 0.8445], ["La", 0.1728, 0.3933, 0.0893], ["O", 0.7613, 0.6257, 0.1777], ["O", 0.7213, 0.7193, 0.8956], ["O", 0.5326, 0.7242, 0.6993], ["O", 0.3354, 0.4164, 0.2185], ["O", 0.3099, 0.8966, 0.3601], ["La", 0.7047, 0.3858, 0.7497], ["La", 0.2184, 0.1118, 0.9115], ["La", 0.3994, 0.2294, 0.6185], ["La", 0.6248, 0.3427, 0.3972], ["Zr", 0.2791, 0.9551, 0.5292], ["O", 0.2134, 0.1204, 0.4877], ["O", 0.4393, 0.9916, 0.9314], ["La", 0.9688, 0.6057, 0.2141], ["O", 0.9506, 0.7331, 0.0311], ["O", 0.0274, 0.0817, 0.8308], ["La", 0.7214, 0.7539, 0.6689], ["La", 0.3952, 0.9224, 0.108], ["La", 0.1662, 0.4326, 0.7574], ["O", 0.3202, 0.4244, 0.6062], ["O", 0.9593, 0.4165, 0.1232], ["O", 0.4877, 0.199, 0.7976], ["La", 0.4252, 0.597, 0.5735], ["O", 0.1576, 0.2665, 0.2741], ["O", 0.6821, 0.1013, 0.371], ["O", 0.0686, 0.1275, 0.0768], ["O", 0.8189, 0.0182, 0.0099], ["O", 0.6087, 0.9984, 0.1426], ["La", 0.1714, 0.0682, 0.2855], ["La", 0.0017, 0.9339, 0.0974], ["Zr", 0.898, 0.6456, 0.8871], ["O", 0.5647, 0.7707, 0.2604], ["O", 0.2456, 0.9782, 0.709], ["O", 0.2307, 0.2306, 0.7368], ["O", 0.3189, 0.593, 0.395], ["O", 0.8057, 0.2303, 0.1486], ["La", 0.6909, 0.0868, 0.6013], ["La", 0.7093, 0.6575, 0.3745], ["La", 0.8667, 0.9693, 0.8096], ["La", 0.9453, 0.5202, 0.5287], ["O", 0.6547, 0.3107, 0.9428], ["O", 0.4201, 0.2807, 0.4006], ["O", 0.9348, 0.0866, 0.3045], ["O", 0.1057, 0.8881, 0.5209], ["O", 0.0278, 0.3461, 0.6124], ["O", 0.2913, 0.4957, 0.936], ["O", 0.5447, 0.5185, 0.0487], ["O", 0.3282, 0.2389, 0.0508], ["O", 0.0974, 0.3177, 0.9142], ["O", 0.8161, 0.8966, 0.2272], ["La", 0.4359, 0.9009, 0.7498], ["La", 0.1737, 0.7283, 0.3927], ["La", 0.434, 0.593, 0.2189], ["Zr", 0.7608, 0.0721, 0.2121], ["O", 0.0682, 0.8697, 0.2729], ["O", 0.3161, 0.7813, 0.573], ["O", 0.3157, 0.7378, 0.8197], ["O", 0.9182, 0.7708, 0.7531], ["O", 0.6937, 0.8496, 0.4824], ["O", 0.6216, 0.277, 0.5865], ["La", 0.9275, 0.2315, 0.9642], ["La", 0.4984, 0.6428, 0.8907], ["O", 0.8336, 0.4826, 0.8961], ["La", 0.9137, 0.908, 0.4207], ["O", 0.1702, 0.6089, 0.1666], ["La", 0.9487, 0.2991, 0.2902], ["Zr", 0.4078, 0.2531, 0.2213], ["O", 0.9194, 0.6948, 0.4042], ["O", 0.5252, 0.4779, 0.7752], ["O", 0.7589, 0.5624, 0.6151], ["O", 0.3755, 0.081, 0.2411]]}, "structure_after_r2scan": {"lattice_angstrom": [[12.166, -0.1, -0.119], [-0.1, 10.811, -0.304], [-0.119, -0.304, 11.572]], "sites_fractional": [["La", 0.1945, 0.7196, 0.0088], ["O", 0.3724, 0.7363, 0.0811], ["O", 0.0363, 0.4724, 0.353], ["La", 0.4445, 0.3268, 0.9492], ["La", 0.6611, 0.0882, 0.9292], ["O", 0.1139, 0.64, 0.5534], ["La", 0.0613, 0.159, 0.631], ["O", 0.5585, 0.5728, 0.4058], ["O", 0.2155, 0.9454, 0.0443], ["O", 0.5604, 0.3226, 0.2192], ["O", 0.6616, 0.9524, 0.739], ["La", 0.1525, 0.7823, 0.7019], ["O", 0.4455, 0.0322, 0.5728], ["O", 0.8941, 0.0549, 0.5871], ["La", 0.7045, 0.4131, 0.1186], ["La", 0.4915, 0.9629, 0.3742], ["O", 0.7941, 0.1752, 0.7953], ["La", 0.2058, 0.3988, 0.4368], ["La", 0.7046, 0.7807, 0.0422], ["O", 0.79, 0.4045, 0.3228], ["O", 0.0903, 0.627, 0.8377], ["La", 0.1783, 0.392, 0.1027], ["O", 0.7589, 0.6222, 0.1633], ["O", 0.7477, 0.652, 0.8646], ["O", 0.5235, 0.7109, 0.6987], ["O", 0.329, 0.4207, 0.2271], ["O", 0.29, 0.926, 0.3762], ["La", 0.7014, 0.3941, 0.7662], ["La", 0.2136, 0.1126, 0.9069], ["La", 0.4173, 0.2682, 0.6325], ["La", 0.6371, 0.3754, 0.4294], ["Zr", 0.2721, 0.9917, 0.5463], ["O", 0.234, 0.1729, 0.5373], ["O", 0.5447, 0.8255, 0.9356], ["La", 0.9573, 0.6098, 0.2035], ["O", 0.9547, 0.7276, 0.0174], ["O", 0.0302, 0.071, 0.8194], ["La", 0.7058, 0.7248, 0.6728], ["La", 0.4322, 0.9401, 0.0649], ["La", 0.1907, 0.4424, 0.7795], ["O", 0.3099, 0.4508, 0.6149], ["O", 0.9474, 0.4128, 0.1033], ["O", 0.4604, 0.0758, 0.9049], ["La", 0.4147, 0.6142, 0.5512], ["O", 0.158, 0.2508, 0.2898], ["O", 0.6468, 0.1076, 0.3771], ["O", 0.0397, 0.1438, 0.0939], ["O", 0.8154, 0.948, 0.9612], ["O", 0.6186, 0.0029, 0.1149], ["La", 0.1986, 0.053, 0.2308], ["La", 0.96, 0.9498, 0.1011], ["Zr", 0.9203, 0.6302, 0.8641], ["O", 0.548, 0.7963, 0.2638], ["O", 0.2501, 0.9941, 0.7252], ["O", 0.3114, 0.2655, 0.7995], ["O", 0.3097, 0.6071, 0.3856], ["O", 0.7904, 0.1908, 0.1204], ["La", 0.6989, 0.0762, 0.5859], ["La", 0.7041, 0.7041, 0.3492], ["La", 0.8779, 0.9602, 0.7744], ["La", 0.9447, 0.5334, 0.5243], ["O", 0.6437, 0.3044, 0.944], ["O", 0.4265, 0.3043, 0.4223], ["O", 0.8903, 0.0916, 0.3178], ["O", 0.1051, 0.9319, 0.5322], ["O", 0.0595, 0.3621, 0.5908], ["O", 0.292, 0.497, 0.9564], ["O", 0.5376, 0.5258, 0.0545], ["O", 0.3125, 0.2223, 0.0781], ["O", 0.1118, 0.3088, 0.9068], ["O", 0.7976, 0.8897, 0.2194], ["La", 0.4466, 0.9072, 0.7525], ["La", 0.1723, 0.7401, 0.3864], ["La", 0.4346, 0.605, 0.2195], ["Zr", 0.7341, 0.0678, 0.2325], ["O", 0.0591, 0.8797, 0.2616], ["O", 0.3129, 0.8009, 0.5781], ["O", 0.3089, 0.7518, 0.8291], ["O", 0.9173, 0.7423, 0.7239], ["O", 0.7225, 0.8594, 0.5002], ["O", 0.621, 0.272, 0.6082], ["La", 0.9324, 0.26, 0.9413], ["La", 0.4589, 0.6291, 0.8941], ["O", 0.8916, 0.4479, 0.8398], ["La", 0.9256, 0.9156, 0.4209], ["O", 0.1481, 0.6097, 0.1659], ["La", 0.9535, 0.2815, 0.2613], ["Zr", 0.4115, 0.2676, 0.2507], ["O", 0.9056, 0.6954, 0.3936], ["O", 0.5076, 0.4296, 0.7833], ["O", 0.7477, 0.5243, 0.59], ["O", 0.4015, 0.0759, 0.2404]]}, "run_times": ["r²SCAN and HSE06 on the channel's crystal in our DFT code (8 atoms): 46 s on 16 vCPUs (Intel Xeon).", "melt, quench and vibrations of the glass with PET-MAD, 6 runs (92 atoms): 1,346 to 2,226 s each on 4 vCPUs (AMD EPYC).", "r²SCAN relaxation of the glass in our DFT code, 6 runs (92 atoms): 296 to 988 s each on 16 vCPUs (AMD EPYC, Intel Xeon).", "levels of the glass in our DFT code, once with HSE06 and twice with dielectric-dependent PBE0, 6 runs (92 atoms): 270 to 587 s each on 16 vCPUs (AMD EPYC, Intel Xeon).", "melt and quench of the insulator on the channel with PET-MAD, 10 runs (220 atoms): 519 to 2,746 s each on 16 vCPUs (AMD EPYC, Intel Xeon).", "r²SCAN relaxation of the stack in our DFT code, 10 runs (220 atoms): 257 to 1,021 s each on 16 vCPUs (AMD EPYC, Intel Xeon)."]}